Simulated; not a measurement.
{"material": "amorphous Si₅₇Al₂₃Mg₂₀ oxide", "family": "silicate, aluminate and oxynitride glasses", "design": {"Al": 23, "Mg": 20, "Sr": 0, "La": 0, "Y": 0, "Sc": 0, "Ta": 0, "Ti": 0, "nitrogen": 0}, "nominal_atomic_percent": {"Si": 21.23, "Al": 8.57, "Mg": 7.45, "O": 62.76}, "method": "A learned potential (a NEP fitted to r²SCAN) cooled 16 melts of about 400 atoms from 3850 K at 7 K/ps in LAMMPS. Anions were kept from pairing in the melts, and any percentage of N in the name is of the anions. The densities and neighbours are the potential's, at 300 K, over the 16 that stayed amorphous. The mean coordination counts the anions around a cation, which lie within 2.4 Å of Al, 2.7 Å of Mg and 2.1 Å of Si. The neighbours are counted in the same way. The rest are means over small cells, which the potential quenched faster. r²SCAN in the DFT code relaxed the atoms without spin, in a cell whose volume the potential had set, and HSE06 was run on the result. A gap lies between a cell's highest filled and lowest empty levels at Γ, so tail and defect states count. The formation energy is from the elements' crystals and O₂ and N₂ molecules, with no correction. The quench is many orders of magnitude faster than any real melt's, and the glass has no hydrogen or pores, so a deposited film may be denser or lighter. This composition may crystallise or unmix when it is really melted.", "check_against_measurements": {"summary": "This method's density was compared with 56 measurements on bulk silicate, aluminate and oxynitride glasses, of which 23 were new after the potential's last refit. It was 4% low on average and 11% low at worst, in the only glass with Ta, and a change between two glasses was off by 3.7% (root mean square). Only one glass had Ti, and every one with nitrogen also had Mg, Sr, Sc, Y or La. The number density is the same quantity over the known mean mass, so it has the same errors. No deposited film was compared, and nor was any gap, formation energy or coordination number.", "properties": {"density": {"bar": "met", "least_change_taken_as_resolved": "8%"}, "number density": {"bar": "met", "least_change_taken_as_resolved": "8%"}}}, "density_g_per_cm3": {"mean": 2.49, "standard_error": 0.011}, "atoms_per_nm3": {"mean": 74.514, "standard_error": 0.322}, "mean_coordination": {"mean": 4.208, "standard_error": 0.005}, "formation_energy_ev_per_atom": {"mean": -2.955, "standard_error": 0.005}, "r2scan_gap_ev": {"mean": 4.665, "standard_error": 0.067}, "hse06_gap_ev": {"mean": 5.773, "standard_error": 0.07}, "each_glass_density_g_per_cm3": [2.446, 2.514, 2.549, 2.516, 2.466, 2.459, 2.444, 2.471, 2.484, 2.453, 2.525, 2.448, 2.557, 2.516, 2.436, 2.557], "neighbours": {"Al": {"O": {"number": 4.119, "distance_angstrom": 1.785}}, "Mg": {"O": {"number": 4.893, "distance_angstrom": 2.113}}, "Si": {"O": {"number": 4.003, "distance_angstrom": 1.63}}}, "small_cells": {"asked": 6, "relaxed": 6, "with_hse06": 6, "whose_relaxation_ended_early": 0, "with_crystalline_order": 0}, "run_times": ["a learned potential's quench at 7 K/ps in LAMMPS, 4 melts to a run, 4 runs (400 atoms): 3,357 to 4,149 s each on 4 vCPUs (AMD EPYC).", "a learned potential's quench of 6 small cells in LAMMPS (78 atoms): 298 s on 4 vCPUs (AMD EPYC).", "r²SCAN relaxation, 6 runs (78 to 83 atoms): 23 to 121 s each on 16 vCPUs (AMD EPYC, Intel Xeon).", "r²SCAN single point, 6 runs (78 to 83 atoms): 8 to 11 s each on 16 vCPUs (AMD EPYC, Intel Xeon).", "HSE06 single point, 6 runs (78 to 83 atoms): 14 to 24 s each on 16 vCPUs (AMD EPYC)."]}